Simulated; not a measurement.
{"formula": "CaRhRuO6", "space_group": "P-31c", "property": "phonon spectrum", "method": {"name": "harmonic phonons by finite displacements in r²SCAN", "program": "The DFT code for the forces and phonopy 4.13 for the interpolation, with our own scripts for the force constants and sums", "known_error": "In our tests of r²SCAN on magnetic insulators, mostly with a U, the highest optical frequency at Γ, without any longitudinal shift, was typically 1% from the measured one and at worst 35% (17 crystals), and the entropy, which lacks the spins' part, up to 22% too low (4)."}, "notes": ["The force constants are from frozen waves at 4 distinct wavevectors, on a superlattice that is at least 10 Å across.", "The sums over the modes are given whether or not the crystal survives to each temperature, and leave out anharmonicity, thermal expansion and the spins' part.", "An instability between the calculated wavevectors could be missed, as could a weak one to a uniform strain.", "The Debye temperature is that of a Debye spectrum with the same mean frequency, and can lie far from the usual one, which rests on the sound waves.", "The dispersion's lines are in the reciprocal axes of the conventional cell, and run from Γ up to the wave that doubles the primitive cell. A point with * is interpolated, which is least sure for the lowest branches, and can make a real mode imaginary. Without the LO–TO splitting, its longitudinal modes may be too low at ζ = 0, and any interpolated point is less sure.", "The remaining notes are on the crystal's structure and ground state.", "The ground state leaves out spin–orbit coupling, which is strong on Rh and Ru, and can change or remove the moments, and with them the order and any gap.", "r²SCAN can choose the wrong magnetic order, or give one to a crystal that really has none."], "caution": "Some of these results are doubtful; see the notes after them.", "values": {"has_imaginary_modes": false, "highest_frequency_cm-1": 650, "optical_frequencies_at_gamma_cm-1": [70, 70, 100, 155, 155, 160, 169, 169, 184, 184, 190, 198, 200, 200, 208, 256, 262, 278, 278, 296, 296, 314, 318, 318, 329, 329, 339, 434, 434, 447, 447, 499, 505, 505, 507, 511, 511, 526, 526, 528, 528, 550, 567, 567, 576, 578, 578, 604, 610, 643, 650], "frequencies_at_zone_boundary_cm-1": {"M": [47, 60, 81, 100, 105, 116, 134, 153, 159, 165, 169, 171, 178, 193, 196, 202, 213, 217, 236, 254, 255, 255, 277, 279, 289, 296, 328, 334, 344, 355, 433, 438, 442, 443, 490, 505, 508, 511, 523, 526, 533, 541, 556, 558, 558, 561, 562, 569, 583, 588, 599, 615, 622, 636], "A": [47, 47, 47, 47, 70, 70, 169, 169, 169, 169, 181, 181, 185, 185, 185, 185, 197, 197, 258, 258, 287, 287, 287, 287, 324, 324, 324, 324, 329, 329, 440, 440, 440, 440, 503, 503, 508, 508, 508, 508, 527, 527, 527, 527, 565, 565, 572, 572, 572, 572, 607, 607, 646, 646], "L": [60, 60, 88, 88, 105, 105, 145, 145, 157, 157, 173, 173, 186, 186, 196, 196, 217, 217, 247, 247, 256, 256, 283, 283, 287, 287, 330, 330, 350, 350, 436, 436, 442, 442, 498, 498, 508, 508, 530, 530, 532, 532, 548, 548, 560, 560, 577, 577, 582, 582, 611, 611, 627, 627]}, "dispersion_cm-1": {"(ζ, 0, 0)": {"ζ = 0": [0, 0, 0, 70, 70, 100, 155, 155, 160, 169, 169, 184, 184, 190, 198, 200, 200, 208, 256, 262, 278, 278, 296, 296, 314, 318, 318, 329, 329, 339, 434, 434, 447, 447, 499, 505, 505, 507, 511, 511, 526, 526, 528, 528, 550, 567, 567, 576, 578, 578, 604, 610, 643, 650], "ζ = 1/4*": [33, 61, 66, 77, 107, 120, 147, 156, 158, 164, 167, 168, 174, 176, 191, 201, 208, 209, 249, 260, 274, 285, 292, 293, 296, 298, 316, 325, 341, 346, 431, 442, 445, 446, 494, 504, 504, 507, 516, 518, 529, 534, 540, 543, 547, 563, 571, 575, 580, 583, 614, 618, 626, 636], "ζ = 1/2": [47, 60, 81, 100, 105, 116, 134, 153, 159, 165, 169, 171, 178, 193, 196, 202, 213, 217, 236, 254, 255, 255, 277, 279, 289, 296, 328, 334, 344, 355, 433, 438, 442, 443, 490, 505, 508, 511, 523, 526, 533, 541, 556, 558, 558, 561, 562, 569, 583, 588, 599, 615, 622, 636]}, "(ζ, ζ, 0)": {"ζ = 0": [0, 0, 0, 70, 70, 100, 155, 155, 160, 169, 169, 184, 184, 190, 198, 200, 200, 208, 256, 262, 278, 278, 296, 296, 314, 318, 318, 329, 329, 339, 434, 434, 447, 447, 499, 505, 505, 507, 511, 511, 526, 526, 528, 528, 550, 567, 567, 576, 578, 578, 604, 610, 643, 650], "ζ = 1/3*": [72, 74, 100, 100, 109, 109, 144, 144, 151, 151, 161, 165, 188, 196, 209, 209, 214, 214, 250, 250, 259, 259, 281, 281, 286, 293, 309, 309, 351, 365, 430, 436, 438, 438, 499, 509, 509, 514, 523, 523, 535, 535, 548, 552, 559, 559, 566, 566, 590, 590, 601, 625, 625, 631], "ζ = 1/2": [47, 60, 81, 100, 105, 116, 134, 153, 159, 165, 169, 171, 178, 193, 196, 202, 213, 217, 236, 254, 255, 255, 277, 279, 289, 296, 328, 334, 344, 355, 433, 438, 442, 443, 490, 505, 508, 511, 523, 526, 533, 541, 556, 558, 558, 561, 562, 569, 583, 588, 599, 615, 622, 636]}, "(0, 0, ζ)": {"ζ = 0": [0, 0, 0, 70, 70, 100, 155, 155, 160, 169, 169, 184, 184, 190, 198, 200, 200, 208, 256, 262, 278, 278, 296, 296, 314, 318, 318, 329, 329, 339, 434, 434, 447, 447, 499, 505, 505, 507, 511, 511, 526, 526, 528, 528, 550, 567, 567, 576, 578, 578, 604, 610, 643, 650], "ζ = 1/4*": [25, 25, 38, 64, 64, 92, 159, 159, 167, 172, 172, 181, 181, 189, 195, 195, 197, 203, 257, 260, 281, 281, 293, 293, 319, 320, 320, 327, 327, 336, 435, 435, 444, 444, 500, 506, 506, 506, 511, 511, 526, 526, 527, 527, 555, 569, 569, 573, 576, 576, 604, 609, 643, 649], "ζ = 1/2": [47, 47, 47, 47, 70, 70, 169, 169, 169, 169, 181, 181, 185, 185, 185, 185, 197, 197, 258, 258, 287, 287, 287, 287, 324, 324, 324, 324, 329, 329, 440, 440, 440, 440, 503, 503, 508, 508, 508, 508, 527, 527, 527, 527, 565, 565, 572, 572, 572, 572, 607, 607, 646, 646]}}, "density_of_states": {"bin_width_cm-1": 40, "percent_of_modes": [0, 6, 4, 8, 11, 5, 7, 9, 5, 0, 4, 4, 9, 12, 10, 7, 0]}, "mean_frequency_cm-1": 353, "mean_frequency_by_element_cm-1": {"Ca": 177, "Rh": 239, "Ru": 239, "O": 420}, "debye_temperature_of_the_mean_frequency_K": 677, "widest_gap_cm-1": 63, "branch_groups": [{"branches": 18, "range_cm-1": [0, 222], "kinetic_energy_percent": {"O": 31, "Ca": 30, "Rh": 20, "Ru": 19}}, {"branches": 12, "range_cm-1": [236, 367], "kinetic_energy_percent": {"O": 71, "Ru": 13, "Rh": 11}}, {"branches": 4, "range_cm-1": [430, 448], "kinetic_energy_percent": {"O": 95}}, {"branches": 20, "range_cm-1": [490, 650], "kinetic_energy_percent": {"O": 91}}], "zero_point_energy_meV_per_atom": 65.6, "vibrational_free_energy_meV_per_atom": {"50 K": 65, "100 K": 64, "200 K": 55, "298 K": 38, "600 K": -48, "1000 K": -218}, "vibrational_entropy_J_per_K_mol_atoms": {"50 K": 1.4, "100 K": 4.8, "200 K": 12.6, "298 K": 19.4, "600 K": 34.5, "1000 K": 46.7}, "isochoric_heat_capacity_J_per_K_mol_atoms": {"50 K": 2.8, "100 K": 7.6, "200 K": 15.1, "298 K": 19.2, "600 K": 23.2, "1000 K": 24.3}, "isochoric_specific_heat_at_298_K_J_per_g_K": 0.507, "mean_on_site_force_constant_N_per_m": {"Ca": 80, "Rh": 516, "Ru": 495, "O": 190}, "rms_displacement_along_one_axis_at_298_K_Å": {"Ca": 0.093, "Rh": 0.077, "Ru": 0.076, "O": 0.095}, "rms_displacement_along_one_axis_at_0_K_Å": {"Ca": 0.051, "Rh": 0.034, "Ru": 0.034, "O": 0.058}, "rms_displacement_by_axis_at_298_K_Å": {"Ca": {"c": 0.085, "perpendicular to c": 0.096}, "Rh": {"c": 0.08, "perpendicular to c": 0.076}, "Ru": {"c": 0.085, "perpendicular to c": 0.072}, "O": {"c": 0.103, "perpendicular to c": 0.091}}}, "structure": {"cell": {"a": 5.18, "c": 9.759}, "sites": [["Ca", "2b", 0, 0, 0], ["Rh", "2c", "1/3", "2/3", 0.25], ["Ru", "2d", "2/3", "1/3", 0.25], ["O", "12i", 0.0046, 0.3782, 0.6425]], "relaxed_in": "r²SCAN", "starting_structure": "a calculated one from the Alexandria database"}, "ground_state": {"method": "r²SCAN", "program": "dft", "energy_above_hull_meV_per_atom": 55, "magnetic_order": "antiferromagnetic", "kind_of_order_is_decided_in_this_method": false}, "notes_on_the_results": {"notes": ["With so small a gap the electrons are smeared by 0.15 eV, as a metal's are, which can put some of them across it.", "The band gap in r²SCAN is too small for Born charges, so the LO–TO splitting is left out near Γ, and the top of each band of modes may be too low. So may the highest frequency, and any gap between the bands may be too wide or not be real.", "The zone's boundary is listed only where a wave doubles the cell. The softest mode there has 36% of its kinetic energy on Rh, 28% on Ru, 20% on O and 16% on Ca, and moves the atoms mostly perpendicular to c.", "The forces are those of its calculated antiferromagnetic order at 0 K.", "The remaining notes are on the crystal's structure and ground state.", "The magnetic order is undecided, since the lowest states are too close to rank with confidence.", "Without a U, the gap in r²SCAN of a compound with moments on an open d shell can be several times too narrow."]}, "run_times": {"this_property": ["r²SCAN single point, 48 runs (spin-polarised): from 31 s (18 atoms, 216 k-points) to 5.0 min (36 atoms, 108 k-points) on 16 vCPUs, summing to 2.0 h.", "phonopy, phonon spectrum and thermal properties from given force constants (18 atoms): 2 s on 4 vCPUs (Intel Xeon).", "phonopy, phonon density of states from given force constants (18 atoms): 2 s on 4 vCPUs (Intel Xeon).", "phonopy, phonon dispersion from given force constants (18 atoms): 1 s on 4 vCPUs (Intel Xeon).", "Together these used 32 vCPU-hours."]}}